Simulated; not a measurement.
{"material": "amorphous Si oxynitride with 83% N", "nominal_atomic_percent": {"N": 48.61, "O": 9.96, "Si": 41.43}, "how_its_cells_were_made": "The learned potential PET-MAD-S 1.6 cooled 6 melts of about 99 atoms (starting temperature 3600 to 4100 K) at 79 to 91 K/ps, with its pressure corrected to DFT's, to 45% of their starting temperature, and then to 300 K in a few ps. VASP, in r²SCAN+rVV10 without spin, then relaxed each glass's atoms and volume at 0 K. Springs kept the hot anions from pairing. So fast a quench leaves more disorder than a real glass has, and the composition may really crystallise or unmix.", "cell": "Number 3 of 6. One cell's values scatter about the glass's.", "atoms_in_the_cell": {"N": 48, "O": 10, "Si": 41}, "structure": {"method": "A learned potential's quench, last relaxed in r²SCAN+rVV10 by our DFT code.", "cubic_cell_side_angstrom": 10.389, "positions_angstrom": {"N": [[9.23, 2.77, 6.1], [2.5, 0.29, 8.67], [0.04, 5.52, 5.99], [6.82, 3.77, 5.51], [1.83, 3.94, 5.88], [8.68, 7.81, 5.53], [4.5, 9.78, 0.31], [5.32, 4.72, 7.85], [8.55, 3.29, 2.72], [2.92, 9.9, 5.49], [5.12, 1.81, 8.72], [2.86, 7.64, 0.91], [7.8, 0.68, 9.26], [1.77, 8.34, 7.5], [2.36, 1.53, 3.66], [9.61, 7.19, 8.09], [7.03, 8.35, 7.85], [7.84, 5.84, 7.17], [5.59, 7.49, 1.34], [3.64, 1.66, 0.87], [8.2, 7.76, 0.06], [4.56, 7.46, 9.06], [5.15, 3.85, 0.06], [10.27, 1.58, 8.54], [7.15, 8.6, 3.29], [4.32, 4.9, 4.98], [9.81, 4.98, 1.27], [6.87, 6.0, 9.54], [4.61, 9.83, 7.4], [0.17, 8.01, 1.49], [4.94, 10.28, 3.19], [6.69, 1.43, 6.81], [9.0, 2.57, 0.24], [6.62, 1.35, 1.45], [0.18, 4.11, 8.33], [2.54, 5.59, 7.83], [10.12, 9.4, 9.44], [5.77, 3.5, 3.02], [4.67, 7.12, 6.64], [1.8, 10.37, 1.1], [6.49, 6.24, 4.02], [2.53, 2.93, 8.98], [3.98, 2.02, 5.95], [7.31, 1.29, 4.14], [9.04, 6.32, 3.19], [6.93, 5.29, 1.56], [7.52, 3.44, 8.52], [4.37, 7.82, 3.97]], "O": [[4.0, 5.27, 1.93], [0.95, 2.61, 1.64], [2.17, 8.97, 3.21], [9.0, 10.02, 7.0], [6.64, 9.59, 5.55], [1.54, 5.99, 2.51], [8.91, 10.28, 1.22], [1.51, 1.42, 6.54], [2.4, 6.68, 5.25], [2.1, 5.12, 0.04]], "Si": [[3.02, 0.2, 10.3], [9.3, 0.2, 8.51], [5.76, 7.56, 3.05], [7.92, 7.04, 8.66], [5.34, 8.33, 7.71], [4.4, 8.07, 0.27], [4.07, 2.64, 9.79], [0.06, 3.81, 6.42], [1.78, 4.49, 8.94], [8.08, 1.1, 0.51], [4.2, 6.12, 7.95], [2.87, 9.56, 7.24], [5.0, 1.12, 7.07], [6.82, 1.81, 8.45], [9.23, 6.52, 6.56], [5.92, 4.62, 4.37], [6.88, 4.53, 7.01], [5.4, 4.47, 1.64], [8.39, 4.97, 2.31], [9.87, 3.28, 1.51], [1.71, 5.67, 6.26], [7.08, 2.37, 2.83], [7.96, 7.28, 4.09], [0.41, 8.3, 8.35], [5.04, 0.53, 1.54], [6.98, 6.76, 0.64], [9.39, 3.01, 8.98], [9.39, 8.85, 0.53], [6.57, 10.1, 4.0], [2.65, 5.97, 1.32], [4.03, 6.65, 5.16], [3.55, 9.33, 3.99], [1.57, 1.63, 8.18], [2.54, 1.14, 5.25], [2.06, 1.48, 2.05], [0.0, 6.39, 2.11], [7.84, 8.99, 6.48], [7.71, 2.23, 5.61], [3.44, 3.59, 5.63], [6.23, 4.49, 9.31], [1.73, 8.74, 1.68]]}}, "density": {"method": "The volume that VASP's r²SCAN+rVV10 gave after the learned potential's quench.", "known_error": "It was 4% from the measured density (root mean square) in 45 oxide glasses and dense films.", "g_per_cm3": 2.94}, "thermal_conductivity": {"method": "Calculated by the harmonic theory of Allen and Feldman, in r²SCAN+rVV10 without spin, by our plane-wave PAW DFT code. That relaxed the cell's atoms again at its volume, to 0.003 eV/Å, and found its force constants by perturbation theory, at 500 eV and Γ. They were interpolated to 4×4×4 wavevectors, with the long-ranged forces of the Born charges. A mode's diffusivity sums its couplings to the others by the heat flux, and we gave that sum's delta function a Gaussian's standard deviation of 1.8 meV, which is four spacings of the lower half of the modes. The modes have Bose–Einstein statistics, and the structure is frozen at every temperature. Anharmonicity, the long free paths of sound waves, any electrons' heat and a film's interfaces are left out.", "known_error": "It usually reads low, and it failed its check on films. For about 55 bulk oxide glasses at room temperature, it gave a median 0.8 of the measured value, and 0.65 to 1.1 for eight in ten. About a quarter of those were measured as diffusivities, which we multiplied by our own heat capacities. For 19 oxide and nitride films the median was 0.8 too, but that range was 0.5 to 1.6, and it predicted the changes between one laboratory's films no better than assuming none. In–Zn and In–Ga–Zn oxides read 0.45 to 0.75, and no oxide of Hf or Zr could be checked. Other temperatures are nearly unchecked, and the cold values can be much lower still, as Si₃N₄'s was at 100 K.", "cautions": ["Some of these results are doubtful; see the notes after them."], "at_300_k_w_per_m_k": 1.3, "along_x_y_and_z_at_300_k_w_per_m_k": [1.31, 1.37, 1.22], "by_temperature_w_per_m_k": {"100 K": 0.479, "150 K": 0.769, "200 K": 0.996, "250 K": 1.17, "300 K": 1.3, "400 K": 1.48, "500 K": 1.59, "600 K": 1.66}, "notes_on_the_results": {"cautions": ["In this cell, halving or doubling the Gaussian changes the value at 100 K by 19%."]}}, "dielectric_response": {"method": "Perturbation theory in r²SCAN+rVV10 by our DFT code, on a shifted 2×2×2 mesh, with the ions' part from the harmonic modes at Γ. One soft mode can dominate that part in a cell.", "known_error": "These weren't themselves checked against measurements. In 356 oxide cells both constants were a median 2% above those of a method in VASP, whose static constant erred by about 25% against measured oxides. That one was 1.6 to 1.8 times too high for five of nine films with much La or Zr, and only 0.4 to 0.6 of the four highest measured constants, those of Nb₂O₅, SrTa₂O₆, LaLuO₃ and a bismuth borate.", "electronic_dielectric_constant": 3.81, "static_dielectric_constant": 7.73, "mean_born_charges_e": {"N": -2.39, "O": -2.01, "Si": 3.28}}, "run_times": ["r²SCAN+rVV10 relaxation, perturbation theory with a field and Allen–Feldman sums in our DFT code (99 atoms): 310 s on 16 vCPUs (AMD EPYC)."]}